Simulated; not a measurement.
{"material": "amorphous SiO₂/largely crystalline HfO₂ with an oxide layer of 75% Ce and 25% Dy", "family": "dipole layers between amorphous silica and largely crystalline hafnia", "design": {"dopant": "Ce", "codopant": "Dy", "share": 25}, "added_cations_1e14_per_cm2": {"Ce": 5.44, "Dy": 1.81}, "method": "Learned potentials made this structure. NEP89 quenched the two films, and PET-MAD relaxed them, and then, with every mass set to 25 u, melted the middle of the stack at 5000 K, held it at 3200 K for 4.5 ps, cooled it to 1400 K in 9 ps and then to 100 K, and relaxed it. r²SCAN in our DFT code at 500 eV (PAW, Γ point, dipole correction) then relaxed it for up to 12 steps, towards 0.12 eV/Å. Atoms tagged 0 stayed where the potentials put them, and those tagged 2 moved as one body. The undoped stacks' and crystalline oxides' values were calculated beforehand in our DFT code, with the same PAW files. A threshold shift is the vacuum step of a blank, which is the same stack with a layer of HfO₂, less this stack's. The learned potential is poor for open 4f shells, so it melted Y in place of Dy, and only the DFT relaxation tells the two apart. There Dy is trivalent, with its 4f electrons held in the core, so their levels are left out of the gap.", "check_against_measurements": "This method missed its check: for six elements, differences between mean shifts were 0.32 V off, where 0.25 was allowed and predicting no change gives 0.44. That supports a large change's direction, and not its size. The other quantities are unchecked. No measured shift was compared for Ce. Measured with Dy alone, in other stacks: about −0.25 V from a 1 nm cap, of which an unknown share reached the interface (Van Elshocht et al., Journal of Vacuum Science and Technology B 27, 209, 2009).", "limits": "There is no silicon channel, gate metal or fixed charge, and the layer was put at the interface by hand. The potentials have no explicit long-range electrostatics. PET-MAD's energies favour large dipoles more than r²SCAN's do, so it probably exaggerates differences between layers. The slab's free faces can set its gap. The melt's height is fixed by an assumed volume for each oxide, which the added thickness mostly repeats.", "note": "This is one small glass. Its step scatters from glass to glass by 0.6 to 1.2 V, depending on the layer, so only the mean of many is a prediction. A state's shares are as our DFT code divides it among the atoms, and another division would give other shares.", "caution": "Some of these results are doubtful; see the notes after them.", "zero_of_the_shifts": "The blank only adds HfO₂ to HfO₂, which should shift nothing, yet its vacuum step lies 0.26 ± 0.05 V from that of the stack with no layer, for an unknown cause. So the zero of these shifts is unsure by about that much, and those from the blank were mostly more negative than the measured ones.", "threshold_shift_of_all_cells_V": {"mean": -0.391, "standard_error": 0.057, "cells": 126, "mean_from_the_stack_with_no_layer": -0.13}, "r2SCAN": {"vacuum_step_hafnia_less_silica_eV": -1.001, "slab_gap_eV": 1.37, "highest_filled_state_shares": {"O": 0.95, "Si": 0.03, "Hf": 0.0, "Ce": 0.0, "Dy": 0.01}, "lowest_empty_state_shares": {"O": 0.03, "Si": 0.0, "Hf": 0.0, "Ce": 0.97, "Dy": 0.0}, "threshold_shift_V": 0.227, "largest_force_left_eV_per_angstrom": 0.077, "dopants": {"Ce": {"effective_coordination_number": 4.48, "oxygen_bond_angstrom": 2.21, "share_of_its_oxygens_on_Si": 0.4, "share_of_its_oxygens_on_Hf": 0.4}, "Dy": {"effective_coordination_number": 5.53, "oxygen_bond_angstrom": 2.266, "share_of_its_oxygens_on_Si": 0.64, "share_of_its_oxygens_on_Hf": 0.27}}, "Si_O_Si_bridges": 42, "oxygens_on_one_Si": 12, "O_O_bonds": 0}, "structure_from_the_learned_potentials": {"cell_angstrom": [10.5, 10.5, 29.0], "elements": "O O O O O O Si O O O O Si O Si O O O O O O Si Si O O O Si O O Si Si O O Si O O O Si Si O O O Si O Si O Si O O O O O Si Si Si O O Si Si O Si O Si O Si O O O Si O O O Si O O O Hf O O O Hf Hf Hf O O O Hf Hf O O O O O O O O O O O Hf O O Hf O Hf O Hf O O Hf Hf O O Hf O O Hf Hf Hf O O O O O Hf Hf Hf O O O O O O Hf O O O Hf Hf O O Hf Hf O O Ce O O O O Ce Ce O O Ce Dy O O O Ce O O O O O O Dy Ce", "tags": "10001101011011010100010001101011110100110100101110011000110110110010001012112222121121221212222111111221211221212112211222212111121221121112221211111111111111111111111", "positions_angstrom": [[2.474, 5.522, 12.384], [0.661, 9.747, 8.068], [6.392, 0.08, 5.803], [7.056, 6.276, 7.693], [7.856, 0.277, 16.326], [6.513, 4.648, 9.658], [3.548, 4.322, 8.315], [0.341, 9.765, 13.29], [1.014, 5.761, 5.445], [1.305, 9.832, 10.696], [4.036, 5.581, 16.554], [2.032, 4.522, 5.744], [2.374, 4.283, 18.307], [6.993, 0.286, 9.436], [0.21, 8.219, 5.95], [8.262, 1.472, 9.096], [8.786, 9.761, 6.793], [3.9, 5.346, 9.494], [6.623, 9.384, 8.217], [3.448, 2.837, 8.962], [7.683, 5.137, 8.624], [4.069, 5.157, 12.518], [4.848, 4.446, 7.346], [6.923, 8.059, 5.868], [3.56, 4.6, 5.092], [10.47, 5.67, 9.342], [4.668, 3.873, 11.549], [0.083, 6.417, 7.856], [1.434, 0.028, 9.265], [8.781, 2.547, 7.817], [5.036, 6.186, 11.63], [2.26, 2.758, 11.34], [1.634, 9.648, 12.304], [2.768, 0.191, 12.785], [0.452, 0.403, 5.69], [10.209, 2.352, 11.449], [10.4, 6.648, 6.246], [6.131, 1.59, 6.37], [0.519, 4.138, 9.608], [0.068, 6.276, 12.958], [1.228, 3.154, 5.295], [0.928, 2.764, 10.489], [7.602, 1.926, 6.93], [0.953, 1.858, 6.256], [0.802, 6.561, 10.425], [5.069, 4.354, 5.739], [8.858, 5.696, 9.622], [7.471, 10.081, 10.871], [5.639, 1.005, 9.949], [2.431, 1.623, 6.866], [10.278, 2.245, 7.31], [9.123, 2.58, 12.585], [7.13, 0.387, 12.266], [3.51, 1.493, 8.058], [5.62, 2.829, 5.419], [5.017, 1.381, 7.524], [9.325, 5.371, 13.557], [7.6, 6.949, 15.325], [8.871, 6.285, 5.76], [5.186, 5.044, 10.463], [0.953, 1.556, 9.386], [7.275, 6.494, 6.101], [9.941, 4.64, 14.86], [1.319, 6.635, 11.962], [2.263, 4.556, 7.356], [8.531, 4.134, 7.686], [9.403, 1.581, 18.165], [10.399, 9.663, 6.622], [6.222, 5.468, 5.346], [3.064, 0.186, 8.867], [1.996, 8.041, 12.318], [7.186, 9.444, 6.682], [2.814, 7.489, 15.148], [4.156, 10.212, 23.896], [0.689, 1.406, 20.119], [9.418, 8.131, 19.775], [9.392, 2.565, 21.894], [7.652, 7.772, 23.85], [7.658, 10.215, 23.898], [5.903, 3.813, 23.478], [5.923, 2.793, 19.7], [7.655, 1.154, 22.373], [7.656, 1.412, 20.158], [4.15, 1.397, 20.173], [4.154, 2.519, 23.845], [0.676, 0.152, 18.422], [4.158, 6.399, 22.372], [9.405, 0.035, 22.084], [9.433, 4.191, 18.016], [4.153, 4.962, 23.904], [0.672, 9.228, 19.967], [2.398, 2.559, 21.893], [0.658, 4.959, 23.908], [9.4, 7.813, 21.892], [5.907, 0.036, 22.081], [1.567, 3.072, 15.546], [8.762, 8.016, 15.632], [2.56, 6.834, 18.348], [2.384, 2.809, 19.725], [5.856, 4.203, 18.089], [7.659, 3.959, 19.868], [5.908, 9.064, 23.47], [5.901, 2.562, 21.89], [4.112, 5.392, 18.656], [7.653, 4.964, 23.908], [9.397, 2.847, 19.74], [5.798, 6.764, 18.267], [0.648, 2.517, 23.848], [9.402, 3.814, 23.482], [5.91, 8.085, 19.793], [5.907, 5.283, 22.088], [4.181, 9.233, 20.004], [7.655, 6.402, 22.378], [4.194, 6.673, 20.296], [7.57, 6.669, 20.216], [2.409, 9.061, 23.471], [0.659, 6.396, 22.375], [7.666, 0.135, 18.446], [0.595, 3.942, 19.995], [2.414, 7.808, 21.886], [7.648, 2.521, 23.851], [4.162, 7.77, 23.844], [9.406, 5.287, 22.096], [2.422, 8.152, 19.811], [4.155, 1.15, 22.37], [0.66, 5.498, 18.566], [0.698, 6.711, 20.237], [4.537, 2.373, 15.326], [7.654, 9.207, 19.955], [0.664, 7.767, 23.842], [2.441, 9.506, 18.17], [2.407, 5.281, 22.085], [9.406, 9.066, 23.476], [9.443, 9.529, 18.202], [9.367, 6.687, 18.404], [0.656, 10.208, 23.901], [7.647, 5.504, 18.472], [4.188, 0.17, 18.495], [4.183, 3.879, 20.034], [2.403, 0.033, 22.082], [0.654, 1.149, 22.375], [2.404, 3.813, 23.478], [5.91, 1.451, 18.157], [5.908, 7.812, 21.886], [4.283, 7.9, 16.399], [7.742, 10.185, 13.614], [4.192, 10.384, 16.238], [0.853, 5.925, 16.601], [0.574, 0.454, 16.267], [2.538, 1.296, 15.49], [2.089, 5.359, 15.226], [9.586, 1.943, 14.031], [4.325, 4.894, 14.046], [9.486, 2.859, 16.033], [5.69, 4.313, 15.75], [7.486, 5.682, 16.375], [7.751, 1.886, 12.139], [8.841, 4.188, 12.578], [9.495, 9.866, 14.909], [5.617, 0.7, 12.827], [8.008, 6.25, 13.889], [5.886, 9.422, 18.136], [6.094, 7.572, 15.267], [7.311, 2.818, 15.509], [2.502, 1.53, 18.075], [4.077, 1.532, 11.407], [6.127, 0.918, 15.226]]}, "structure_after_r2SCAN": {"cell_angstrom": [10.5, 10.5, 29.0], "elements": "O O O O O O Si O O O O Si O Si O O O O O O Si Si O O O Si O O Si Si O O Si O O O Si Si O O O Si O Si O Si O O O O O Si Si Si O O Si Si O Si O Si O Si O O O Si O O O Si O O O Hf O O O Hf Hf Hf O O O Hf Hf O O O O O O O O O O O Hf O O Hf O Hf O Hf O O Hf Hf O O Hf O O Hf Hf Hf O O O O O Hf Hf Hf O O O O O O Hf O O O Hf Hf O O Hf Hf O O Ce O O O O Ce Ce O O Ce Dy O O O Ce O O O O O O Dy Ce", "tags": "10001101011011010100010001101011110100110100101110011000110110110010001012112222121121221212222111111221211221212112211222212111121221121112221211111111111111111111111", "positions_angstrom": [[2.517, 5.582, 12.314], [0.661, 9.747, 8.068], [6.392, 0.08, 5.803], [7.056, 6.276, 7.693], [7.974, 0.458, 16.189], [6.517, 4.618, 9.635], [3.548, 4.322, 8.315], [0.438, 9.84, 13.268], [1.014, 5.761, 5.445], [1.252, 9.873, 10.672], [4.094, 5.732, 16.388], [2.032, 4.522, 5.744], [2.443, 4.448, 18.105], [7.012, 0.292, 9.409], [0.21, 8.219, 5.95], [8.28, 1.461, 9.081], [8.786, 9.761, 6.793], [3.901, 5.367, 9.471], [6.623, 9.384, 8.217], [3.448, 2.837, 8.962], [7.683, 5.137, 8.624], [4.107, 5.226, 12.447], [4.848, 4.446, 7.346], [6.923, 8.059, 5.868], [3.56, 4.6, 5.092], [10.462, 5.682, 9.33], [4.672, 3.909, 11.513], [0.083, 6.417, 7.856], [1.434, 0.05, 9.244], [8.781, 2.547, 7.817], [5.091, 6.227, 11.56], [2.243, 2.811, 11.343], [1.684, 9.688, 12.243], [2.852, 0.211, 12.67], [0.452, 0.403, 5.69], [10.188, 2.308, 11.345], [10.4, 6.648, 6.246], [6.131, 1.59, 6.37], [0.519, 4.157, 9.592], [0.131, 6.343, 12.902], [1.228, 3.154, 5.295], [0.936, 2.783, 10.453], [7.602, 1.926, 6.93], [0.953, 1.858, 6.256], [0.818, 6.59, 10.376], [5.069, 4.354, 5.739], [8.853, 5.708, 9.621], [7.492, 10.109, 10.848], [5.666, 1.03, 9.912], [2.431, 1.623, 6.866], [10.278, 2.245, 7.31], [9.144, 2.628, 12.496], [7.142, 0.45, 12.21], [3.51, 1.493, 8.058], [5.62, 2.829, 5.419], [5.017, 1.381, 7.524], [9.365, 5.445, 13.445], [7.63, 7.055, 15.136], [8.871, 6.285, 5.76], [5.201, 5.064, 10.415], [1.007, 1.593, 9.337], [7.275, 6.494, 6.101], [9.932, 4.738, 14.774], [1.363, 6.689, 11.89], [2.263, 4.556, 7.356], [8.531, 4.134, 7.686], [9.502, 1.741, 18.006], [10.399, 9.663, 6.622], [6.222, 5.468, 5.346], [3.064, 0.186, 8.867], [2.055, 8.089, 12.223], [7.186, 9.444, 6.682], [2.855, 7.6, 14.987], [4.244, 10.398, 23.7], [0.784, 1.59, 19.936], [9.503, 8.294, 19.586], [9.48, 2.752, 21.699], [7.74, 7.958, 23.655], [7.746, 10.401, 23.703], [5.991, 3.999, 23.283], [5.993, 2.966, 19.52], [7.743, 1.341, 22.178], [7.74, 1.596, 19.968], [4.236, 1.578, 19.971], [4.242, 2.706, 23.65], [0.762, 0.314, 18.275], [4.246, 6.586, 22.177], [9.493, 0.222, 21.889], [9.496, 4.344, 17.844], [4.241, 5.149, 23.708], [0.754, 9.404, 19.793], [2.486, 2.745, 21.698], [0.746, 5.145, 23.713], [9.488, 7.999, 21.697], [5.995, 0.223, 21.886], [1.582, 3.201, 15.432], [8.802, 8.088, 15.496], [2.635, 7.004, 18.148], [2.466, 2.985, 19.536], [5.916, 4.361, 17.92], [7.726, 4.14, 19.688], [5.996, 9.251, 23.275], [5.989, 2.749, 21.695], [4.182, 5.568, 18.483], [7.741, 5.15, 23.712], [9.472, 3.032, 19.573], [5.864, 6.932, 18.07], [0.736, 2.703, 23.653], [9.49, 4.0, 23.287], [6.0, 8.255, 19.6], [5.995, 5.47, 21.893], [4.272, 9.404, 19.799], [7.743, 6.589, 22.183], [4.271, 6.86, 20.097], [7.647, 6.849, 20.015], [2.497, 9.248, 23.276], [0.747, 6.583, 22.18], [7.754, 0.301, 18.295], [0.675, 4.126, 19.812], [2.502, 7.995, 21.691], [7.736, 2.707, 23.656], [4.25, 7.956, 23.648], [9.495, 5.473, 21.901], [2.504, 8.319, 19.621], [4.243, 1.337, 22.175], [0.73, 5.668, 18.386], [0.785, 6.895, 20.036], [4.566, 2.49, 15.186], [7.744, 9.382, 19.78], [0.752, 7.954, 23.647], [2.526, 9.671, 17.985], [2.495, 5.467, 21.89], [9.494, 9.252, 23.281], [9.532, 9.687, 18.017], [9.436, 6.845, 18.222], [0.744, 10.394, 23.706], [7.721, 5.671, 18.294], [4.279, 0.33, 18.323], [4.251, 4.061, 19.853], [2.491, 0.219, 21.887], [0.742, 1.335, 22.18], [2.492, 3.999, 23.283], [5.998, 1.618, 17.964], [5.996, 7.998, 21.691], [4.33, 8.045, 16.206], [7.78, 10.264, 13.55], [4.274, 10.511, 16.058], [0.871, 6.092, 16.414], [0.651, 0.6, 16.128], [2.584, 1.42, 15.365], [2.146, 5.449, 15.113], [9.626, 2.013, 13.938], [4.37, 4.998, 13.971], [9.537, 2.964, 15.927], [5.743, 4.43, 15.636], [7.514, 5.8, 16.195], [7.736, 1.965, 12.1], [8.937, 4.247, 12.454], [9.547, 9.955, 14.852], [5.628, 0.768, 12.773], [8.042, 6.346, 13.706], [5.987, 9.598, 17.946], [6.148, 7.72, 15.072], [7.354, 2.923, 15.386], [2.587, 1.691, 17.882], [4.091, 1.576, 11.328], [6.182, 1.039, 15.113]]}, "notes_on_the_results": {"known_limit": "Where our DFT code holds a lanthanide's 4f shell in the core, it uses pslibrary's PAW files with an added f projector. That projector was set by agreement with VASP, so a repeat in VASP isn't wholly independent. "}, "run_times": ["melt and quench of 2 cells with the learned potential PET-MAD, 64 runs (167 atoms): 2,269 to 6,037 s each on 4 vCPUs (AMD EPYC, Intel Xeon).", "r²SCAN relaxation in our DFT code, 127 runs (167 atoms): 453 to 4,989 s each on 16 vCPUs (AMD EPYC, Intel Xeon).", "HSE06 single point in our DFT code, 4 runs (167 atoms): 740 to 1,771 s each on 16 vCPUs (Intel Xeon).", "r²SCAN relaxation in our DFT code, with no result as it passed its time limit: 21,604 s on 16 vCPUs (Intel Xeon)."]}